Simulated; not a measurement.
{"formula": "Ni13As2", "space_group": "P-1", "property": "orbital make-up of the electronic states", "method": {"name": "r²SCAN, with Löwdin's projections of the states", "program": "our DFT code", "known_error": "In our tests on 61 crystals, our DFT code and VASP agreed within 0.05 eV on a centre and 1 point on a share nine times in ten, but another choice of orbitals often changes a share by 10 to 60% of itself, and typically moves a centre by 0.1 eV, or by 0.3 for an early metal's d and 0.7 for a metal's p."}, "notes": ["Our DFT code projects the states on free atoms' orbitals, made orthogonal by Löwdin's method, and our own script averages over energy, so counts and shares are approximate.", "A shell's centre is the mean energy of the middle 80% of its filled states, over all its element's atoms, and its marks are the means around their 10% and 90% points. Its count includes its share of the bonds, so a formally empty shell has one too.", "Energies are from the Fermi level, and states are counted down to −12 eV, or −17 for As 4s and As 4p. A shell may have gaps between its marks, so its centre is a mean and needn't be a level. Weight in a distant band can pull a mark far out, and the centre too.", "Densities of states are of both spins, and are converged to about 5%, except beside narrow peaks and in dips. Those at the Fermi level are averaged over about 0.1 eV, so beside a steep edge they take in its tail.", "The rest of the states lies in shells that aren't named, such as most elements' outer s, or in no orbital, as between the atoms. Most metals' empty p shells aren't projected on, so their neighbours' counts and shares take in part of that weight.", "The remaining notes are on the crystal's structure and ground state.", "r²SCAN can give a metal moments that are too large, or that the real one lacks, and can choose the wrong order."], "structure": {"cell": {"a": 4.291, "b": 6.146, "c": 6.66, "alpha": 70.57, "beta": 83.71, "gamma": 88.85}, "sites": [["Ni", "1a", 0, 0, 0], ["Ni", "2i", 0.142, 0.2666, 0.1995], ["Ni", "2i", 0.2027, 0.4081, 0.8079], ["Ni", "2i", 0.2719, 0.5302, 0.3952], ["Ni", "2i", 0.3353, 0.667, 0.998], ["Ni", "2i", 0.376, 0.8053, 0.6007], ["Ni", "2i", 0.4652, 0.9342, 0.196], ["As", "2i", 0.0814, 0.1571, 0.6156]], "relaxed_in": "r²SCAN", "starting_structure": "a calculated one from the Alexandria database"}, "values": {"filled_shells": {"Ni 3d": {"electrons_per_atom": 8.8, "centre_eV": -2.18, "lower_mark_eV": -4.1, "upper_mark_eV": -0.7}, "As 4s": {"electrons_per_atom": 1.7, "centre_eV": -12.63, "lower_mark_eV": -14.0, "upper_mark_eV": -4.8}, "As 4p": {"electrons_per_atom": 3.8, "centre_eV": -5.69, "lower_mark_eV": -7.8, "upper_mark_eV": -2.1}}, "states_at_the_fermi_level_per_eV_per_atom": 1.12, "mean_states_per_eV_per_atom_in_ranges_from_the_fermi_level": {"−1.5 to 0 eV": 1.81, "−0.3 to 0 eV": 1.21, "0 to 0.3 eV": 1.11, "0 to 1.5 eV": 0.57}, "shares_at_the_fermi_level_percent": {"Ni 3d": 91, "As 4p": 3, "As 4s": 1, "the rest": 5}, "states_at_the_fermi_level_per_eV_per_atom_of_its_element": {"Ni 3d": 1.17, "As 4s": 0.08, "As 4p": 0.27}}, "ground_state": {"method": "r²SCAN", "program": "our DFT code", "energy_above_hull_meV_per_atom": 73, "magnetic_order": "ferromagnetic"}, "notes_on_the_results": {"notes": ["Within 1.5 eV of the Fermi level the density of states, per eV and atom and averaged over about 0.1 eV, is highest (2.65) at −0.95 eV. Within 1.5 eV of the Fermi level it is lowest (0.29) at the upper end of that range."]}, "run_times": {"this_property": ["Our DFT code, r²SCAN single point with density of states (15 atoms, 288 k-points, 2,112-point k-mesh for the density of states, spin-polarised): 7.3 min on 16 vCPUs (Intel Xeon)."]}}